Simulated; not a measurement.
{"formula": "ScRuGe", "space_group": "P-62m", "property": "plasma frequency and Fermi velocity", "method": {"name": "r²SCAN", "program": "The DFT code and BoltzTraP2 26.3.1", "known_error": "In our tests on 28 metals, its plasma frequencies missed the measured ones by 13% in the median and were mostly too high, most of all in the magnets Fe and FeSn, at 1.7 and 2.6 times the measured."}, "notes": ["BoltzTraP2 interpolated the bands from 294 irreducible k-points. The sums over the Fermi surface are at 300 K, without spin–orbit coupling. The plasma frequency is Drude's, unscreened. All electrons are taken to have one mean free path λ, which isn't calculated. Correlations that make electrons heavier are left out."], "caution": "Some of these results are doubtful; see the notes after them.", "structure": {"cell": {"a": 6.958, "c": 3.457}, "sites": [["Sc", "3f", 0.4006, 0, 0], ["Ru", "3g", 0.7476, 0, 0.5], ["Ge", "1a", 0, 0, 0], ["Ge", "2d", "1/3", "2/3", 0.5]], "relaxed_in": "r²SCAN", "starting_structure": "a calculated one from the Materials Project"}, "values": {"plasma_frequency_eV": 2.86, "rms_fermi_velocity_1e5_m_per_s": 4.17, "resistivity_times_mean_free_path_1e-16_ohm_m2": 27.4, "lowest_plasma_frequency_eV": 0.66, "highest_plasma_frequency_eV": 4.87, "resistivity_times_mean_free_path_along_best_axis_1e-16_ohm_m2": 9.46, "resistivity_times_mean_free_path_along_worst_axis_1e-16_ohm_m2": 508}, "ground_state": {"method": "r²SCAN", "program": "dft", "energy_above_hull_meV_per_atom": 0, "magnetic_order": "none"}, "notes_on_the_results": {"notes": ["The plasma frequency is 0.66 eV in the ab plane and 4.87 along c, with a root mean square of 2.86.", "The resistivity times λ is 508 × 10⁻¹⁶ Ω m² in the ab plane and 9.46 along c, with a harmonic mean of 27.4.", "Its free electrons move almost only along one direction. Such a metal often opens a gap by a Peierls distortion, which needs a larger cell or less symmetry than the relaxation allows."]}, "run_times": {"this_property": ["r²SCAN single point with band energies, 2 runs (9 atoms, 396 k-points): 19 s (bands at 64 k-points) and 29 s (bands at 140 k-points) on 4 vCPUs (AMD EPYC).", "r²SCAN single point with band energies, 3 runs (9 atoms, 396 k-points): from 20 s (bands at 294 k-points) to 24 s (bands at 320 k-points) on 16 vCPUs (AMD EPYC), summing to 65 s.", "BoltzTraP2, band interpolation and Boltzmann transport, 3 runs (9 atoms, 6 bands): from 3 s (64 irreducible k-points) to 4 s (294 irreducible k-points) on 4 vCPUs (Intel Xeon), summing to 10 s.", "Together these used 21 vCPU-minutes."]}}